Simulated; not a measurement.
{"formula": "Sc2Ir5Ge", "space_group": "Pbam", "property": "optical response and colour of a metal", "method": {"name": "r²SCAN", "program": "dft", "known_error": "In our tests on 21 metals, its reflectance near 633 nm missed the measured one by 4 percentage points in the median, but by 19 to 28 in copper, TiN and AuAl₂, and in an earlier test by 38 in VN."}, "notes": ["The spectrum is that of independent particles, without local fields or spin–orbit coupling. The free electrons' damping isn't calculated, but taken as 0.1 eV. The transitions between bands are smeared by 0.1 eV, and their lifetimes, which would smooth peaks and dips, are left out.", "A reflectance is a flat surface's at normal incidence, and the colour is that of its mirror reflection in daylight. They and ε are means over polarisations. The film is free-standing and has that mean ε, and the sunlight is AM1.5G. The sphere is far smaller than the wavelength, and a value for a range is a mean over photon energy. The dip is the lowest clear local minimum from 390 to 750 nm, and its place is only rough.", "The lowest plasmon is taken as the first energy at which ε₁ rises through zero with an ε₂ under 2, or under 5 if that zero is sharp. The strongest peak of energy loss can lie far higher. Over 8 eV ε₁ often grazes zero, so the plasmon can be many eV wide, and another zero could have counted. Its energy hasn't been tested against measurement."], "values": {"unscreened_plasma_energy_of_free_electrons_eV": 2.84, "least_unscreened_plasma_energy_over_polarisations_eV": 2.24, "polarisation_of_plasmon_and_onset": "along c", "lowest_plasmon_eV": 13.53, "interband_onset_eV": null, "reflectance_percent": {"450 nm": 57, "550 nm": 53, "633 nm": 51, "650 nm": 51}, "permittivity_at_633_nm": {"ε1": 13, "ε2": 23}, "dip_in_reflectance": {"wavelength_nm": 690, "reflectance_percent": 50}, "interband_ε2": {"0.5 eV": 73, "0.75 eV": 50, "1 eV": 42, "1.25 eV": 38, "1.5 eV": 27, "2 eV": 24, "3 eV": 24, "5 eV": 12}, "colour_CIELAB": {"L*": 78, "a*": 0, "b*": -4, "C*": 4}, "sunlight_absorbed_by_an_opaque_piece_percent": 43, "daylight_through_a_10_nm_film_percent": 16, "width_of_hyperbolic_range_eV": 0.0, "absorption_of_a_small_sphere_in_water_um2_per_um3": {"400 to 700 nm": 8.2, "700 to 1350 nm": 4.1}, "mean_interband_ε2_from_800_to_2500_nm": 44}, "structure": {"cell": {"a": 5.474, "b": 10.911, "c": 4.029}, "sites": [["Sc", "4g", 0.1933, 0.1384, 0], ["Ir", "2b", 0, 0, 0.5], ["Ir", "4g", 0.1941, 0.3897, 0], ["Ir", "4h", 0.0559, 0.7545, 0.5], ["Ge", "2d", 0, 0.5, 0.5]], "relaxed_in": "r²SCAN", "starting_structure": "a guess, made by putting other elements into another crystal's structure, and relaxing or resizing it with learned potentials"}, "ground_state": {"method": "r²SCAN", "program": "dft", "energy_above_hull_meV_per_atom": 0, "magnetic_order": "none"}, "notes_on_the_results": {"notes": ["The free electrons' plasma energy is 2.84 eV (2.6 along a, 2.2 along b and 3.5 along c). The plasmon is given for light polarised along c, where the crystal conducts best. That polarisation's ε₁ first rises through zero at 0.49 eV, but with an ε₂ of 35 that is too damped to count as a plasmon. The lowest zero that is sharp, or has little loss, is the plasmon at 13.53 eV.", "Up to 8 eV, the mean ε₂ of the transitions between bands has local peaks of 73 at 0.5 eV and 29 at 2.7 eV. For light polarised along c, the ε₂ of the transitions between bands is already over 1 at 0.3 eV, the lowest energy that is looked at, so no onset is given. A clear window, in which it stays under 1 just above the plasmon, is looked for only where the plasmon lies under 5 eV.", "At 633 nm, depending on the polarisation, it reflects 52% along a, 53% along b and 49% along c, a contrast of 4 points.", "The absorption of a small sphere of it in water has no strong, clear peak between 0.5 and 5 eV, but rises to 44 μm² per μm³ by 5 eV. The sphere's plasmon needs ε₁ near −3.5 and a small ε₂.", "From 2.87 eV to 3.70 eV, ε₁ is negative for one polarisation and positive for another, and that is the widest of several such stretches. But to count as hyperbolic it has to be larger in size than ε₂ in both, and no such range is 0.05 eV wide. Within that stretch it comes nearest at 3.08 eV, where ε is −4.3 + 22i along a, −1.8 + 23i along b and 6.9 + 24i along c."]}, "run_times": {"this_property": ["r²SCAN single point with independent-particle optics (16 atoms, 240 k-points, 120-point k-mesh for the optics, 266 bands, k·p interpolation between the k-points): 5.1 min on 4 vCPUs (Intel Xeon)."]}}